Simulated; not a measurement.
{"formula": "Ca2LuSbO6", "space_group": "R-3", "property": "band gap under pressure", "method": {"name": "r²SCAN, from cells of slightly less and more volume with the shape and atoms relaxed, at 0 K", "program": "dft", "known_error": "In our tests of r²SCAN on nine mostly stiff crystals without moments, the gap's dE/d ln V was on average 1.0 eV from the measured one and its dE/dP 7 meV per GPa, though a soft crystal's error per GPa can be many times that."}, "notes": ["The slopes leave out spin–orbit coupling, which can change them.", "The remaining notes are on the crystal's structure and ground state.", "The gap in r²SCAN is typically 20 to 30% too narrow, by our tests.", "With spin–orbit coupling a gap in r²SCAN is usually too narrow, so it needn't be nearer the real one than the gap without."], "values": {"gap_slope_with_pressure_meV_per_GPa": 49.8, "gap_slope_with_log_volume_eV": -7.33, "least_direct_gap_slope_with_log_volume_eV": -6.07, "hydrostatic_bulk_modulus_GPa": 147}, "structure": {"cell": {"a": 5.711, "c": 13.85}, "sites": [["Ca", "6c", 0, 0, 0.2668], ["Lu", "3a", 0, 0, 0], ["Sb", "3b", 0, 0, 0.5], ["O", "18f", 0.0273, 0.4177, 0.2506]], "relaxed_in": "r²SCAN", "starting_structure": "a calculated one, made by putting other elements into a structure from the Materials Project or the Crystallography Open Database and relaxing it with the learned potential PET-OMat"}, "ground_state": {"method": "r²SCAN", "program": "dft", "energy_above_hull_meV_per_atom": 27, "band_gap_eV": 4.42, "band_gap_with_spin_orbit_eV": 4.29, "magnetic_order": "none"}, "notes_on_the_results": {"notes": ["With 2% less and more volume (steps of 0.02 in ln V), and the shape and atoms relaxed, the pressure changes by +3.07 and −2.82 GPa, which is a bulk modulus of 147 GPa. Each 1% of volume changes a by 0.27% and c by 0.45%.", "The r²SCAN gap changes by +142 meV when squeezed and by −151 meV when stretched, so dE/d ln V is −7.33 eV and dE/dP is 49.8 meV per GPa.", "The least direct gap changes by +118 meV when squeezed and by −125 meV when stretched, so its dE/d ln V is −6.07 eV and its dE/dP is 41.2 meV per GPa.", "The remaining notes are on the crystal's structure and ground state.", "The crystal lies 27 meV per atom above another structure of this formula, one from our own calculations in space group P2_1/c."]}, "run_times": {"this_property": ["r²SCAN relaxation in a fixed cell, 5 runs (10 atoms, 7×7×7 k-mesh): from 6 s (1 step) to 15 s (4 steps) on 16 vCPUs (Intel Xeon), summing to 60 s.", "r²SCAN single point with band energies, 3 runs (10 atoms, 4×4×4 k-mesh, bands at 44 k-points): 9 to 13 s each on 4 vCPUs (Intel Xeon), summing to 35 s.", "Together these used 18 vCPU-minutes."]}}